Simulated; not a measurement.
{"formula": "KTl3Zn2F8", "space_group": "P-3m1", "property": "orbital make-up of the electronic states", "method": {"name": "r²SCAN, with Löwdin's projections of the states", "program": "our DFT code", "known_error": "In our tests on 61 crystals, our DFT code and VASP agreed within 0.05 eV on a centre and 1 point on a share nine times in ten, but another choice of orbitals often changes a share by 10 to 60% of itself, and typically moves a centre by 0.1 eV, or by 0.3 for an early metal's d and 0.7 for a metal's p."}, "notes": ["Our DFT code projects the states on free atoms' orbitals, made orthogonal by Löwdin's method, and our own script averages over energy, so counts and shares are approximate.", "A shell's centre is the mean energy of the middle 80% of its filled states, over all its element's atoms, and its marks are the means around their 10% and 90% points. Its count includes its share of the bonds, so a formally empty shell has one too.", "What a shell has below the lowest energy that is counted, as in the 2s bands of N, O and F, is left out, so its count can be short.", "In our tests against measurement (in arXiv:1505.05245 and arXiv:2007.11150), r²SCAN put the d states of Zn and Cd 1.6 to 3.2 eV too high.", "Energies are from the valence-band top, and states are counted down to −12 eV, or −17 for K 3p, Tl 6s and Zn 3d. A shell may have gaps between its marks, so its centre is a mean and needn't be a level. Weight in a distant band can pull a mark far out, and the centre too.", "The shares of the highest filled and the lowest empty state are means over any states that are degenerate with them. Those within 0.3 eV can differ, since a flatter band nearby can outweigh that state.", "The rest of the states lies in shells that aren't named, such as most elements' outer s, or in no orbital, as between the atoms. Most metals' empty p shells aren't projected on, so their neighbours' counts and shares take in part of that weight.", "These states are calculated without spin–orbit coupling, which would split Tl 6p.", "The remaining notes are on the crystal's structure and ground state.", "Without spin–orbit coupling, the gap in r²SCAN of a halide of Tl or Pb is typically about 10% too narrow.", "With spin–orbit coupling a gap in r²SCAN is usually too narrow, so it needn't be nearer the real one than the gap without."], "values": {"filled_shells": {"K 3p": {"electrons_per_atom": 6.0, "centre_eV": -10.22, "lower_mark_eV": -10.3, "upper_mark_eV": -10.1}, "Tl 6s": {"electrons_per_atom": 1.9, "centre_eV": -1.93, "lower_mark_eV": -4.5, "upper_mark_eV": -0.1}, "Tl 6p": {"electrons_per_atom": 0.4, "centre_eV": -2.36, "lower_mark_eV": -4.3, "upper_mark_eV": -0.6}, "Zn 3d": {"electrons_per_atom": 9.9, "centre_eV": -3.1, "lower_mark_eV": -4.3, "upper_mark_eV": -0.8}, "F 2p": {"electrons_per_atom": 5.7, "centre_eV": -2.18, "lower_mark_eV": -4.2, "upper_mark_eV": -0.6}}, "shares_within_0.3_eV_of_the_valence_band_top_percent": {"F 2p": 50, "Tl 6s": 39, "Zn 3d": 8, "Tl 6p": 2, "the rest": 1}, "shares_within_0.3_eV_of_the_conduction_band_bottom_percent": {"Tl 6p": 73, "F 2p": 7, "Tl 6s": 1, "the rest": 19}, "shares_of_the_highest_filled_state_percent": {"F 2p": 51, "Tl 6s": 43, "Zn 3d": 5, "the rest": 1}, "shares_of_the_lowest_empty_state_percent": {"Tl 6p": 73, "F 2p": 7, "the rest": 20}}, "structure": {"cell": {"a": 6.085, "c": 8.2}, "sites": [["K", "1a", 0, 0, 0], ["Tl", "1b", 0, 0, 0.5], ["Tl", "2d", "1/3", "2/3", 0.1672], ["Zn", "2d", "1/3", "2/3", 0.686], ["F", "2d", "1/3", "2/3", 0.4559], ["F", "6i", 0.1679, 0.8321, 0.7757]], "relaxed_in": "r²SCAN", "starting_structure": "a calculated one from the Alexandria database"}, "ground_state": {"method": "r²SCAN", "program": "our DFT code", "energy_above_hull_meV_per_atom": 94, "magnetic_order": "none"}, "notes_on_the_results": {"notes": ["The highest energy at which K 3p holds most of the states is −10.09 eV, and the next band begins 1.10 eV above that."]}, "run_times": {"this_property": ["Our DFT code, r²SCAN single point with density of states (14 atoms, 75 k-points, 847-point k-mesh for the density of states): 28 s on 16 vCPUs (Intel Xeon)."]}}